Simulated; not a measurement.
{"formula": "Sr5Sn2P6", "space_group": "Pbam", "property": "refractive index and optical absorption", "method": {"name": "r²SCAN+rVV10 by independent particles, moved to HSE06's gap, without excitons, local fields, phonons or spin–orbit coupling", "program": "dft", "known_error": "In our tests on 54 crystals with direct gaps over 1.2 eV, it missed the refractive index measured below the gap by 3% on average, while Abbe numbers were about a quarter too high, and absorption near the edge was often only half the measured."}, "notes": ["The onsets share the error of HSE06's gap. In our tests on 150 semiconductors to which it gave 1 to 4 eV, HSE06 missed the measured gap by 0.3 eV on average, and was up to about 1 eV too narrow in ionic ones."], "caution": "Some of these results are doubtful; see the notes after them.", "structure": {"cell": {"a": 12.171, "b": 13.851, "c": 4.128}, "sites": [["Sr", "2a", 0, 0, 0], ["Sr", "4g", 0.119, 0.2399, 0], ["Sr", "4g", 0.1266, 0.5698, 0], ["Sn", "4h", 0.2158, 0.8963, 0.5], ["P", "4g", 0.1349, 0.8069, 0], ["P", "4h", 0.0789, 0.3953, 0.5], ["P", "4h", 0.1711, 0.0748, 0.5]], "relaxed_in": "r²SCAN+rVV10", "starting_structure": "a calculated one from the Materials Project"}, "values": {"refractive_index_at_long_wavelengths": 2.95, "electronic_permittivity": 8.71, "refractive_index_at_589_nm": 3.38, "refractive_index_at_589_nm_by_polarisation": {"along a": 3.34, "along b": 3.41, "along c": 3.41}, "birefringence_at_long_wavelengths": 0.09, "birefringence_at_589_nm": 0.074, "abbe_number": null, "onset_of_direct_absorption_at_1_per_μm_eV": 1.3, "onset_above_band_gap_eV": 0.28, "onset_of_direct_absorption_at_10_per_μm_eV": 2.35, "direct_absorption_at_589_nm_per_μm": 7.1, "efficiency_of_an_ideal_solar_cell_0.5_μm_thick_by_direct_absorption_percent": 24.1}, "ground_state": {"method": "r²SCAN+rVV10", "program": "dft", "energy_above_hull_meV_per_atom": 0, "magnetic_order": "none"}, "notes_on_the_results": {"notes": ["Every transition is moved up by 0.37 eV, which makes the least direct gap 1.05 eV, as in HSE06. The band gap in HSE06 is 1.02 eV, and without phonons nothing is absorbed between the two.", "The transition across r²SCAN+rVV10's least direct gap, at Γ, is weak: its Kane energy 2|p|²/m is 0.10 eV, as a mean over polarisations (0.00 along a, 0.00 along b and 0.30 along c). The first transition at that point whose mean Kane energy is 1 eV or more lies 0.17 eV higher.", "Some polarisation reaches 1 per μm at 1.24 eV, and at 1.54 eV all of them do, a spread of 0.30 eV. By axis, it is first reached at 1.35 eV along a, 1.24 eV along b and 1.54 eV along c.", "Up to 8 eV, the mean ε₂, smoothed, has a peak of 12 at 4.0 eV.", "Light of 589 nm lies above the direct gap, so the index there is the real part of a complex one, which we haven't tested and which can change fast with the wavelength. The mean index rises by 0.1645 from 656 to 486 nm, for an Abbe number of 14.5, which doesn't count, since the crystal absorbs at or near those wavelengths.", "Sunlight (AM1.5G) offers 47.0 mA/cm² above the band gap of 1.02 eV, of which a film 500 nm thick on a mirror, with no reflection at its front, absorbs 36.1. With only the radiative loss of a perfect absorber with that gap, a film's efficiency would be 24.1%.", "The remaining notes are on the crystal's structure and ground state.", "At its size, the gap in r²SCAN+rVV10 is typically 20 to 40% too narrow, by our tests, and can be under half the real one."]}, "run_times": {"this_property": ["HSE06 single point with band energies (26 atoms, 12 k-points, bands at 3 k-points): 29 s on 32 vCPUs (AMD EPYC).", "r²SCAN+rVV10 single point with independent-particle optics, 2 runs (26 atoms, 60 k-points): 32 s (1 k-point for the optics, 90 empty bands) and 15 min (175 empty bands) on 16 vCPUs (AMD EPYC).", "Together these used 4.3 vCPU-hours."]}}